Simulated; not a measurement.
{"formula": "IrPtSn2", "space_group": "Pmma", "property": "optical response and colour of a metal", "method": {"name": "r²SCAN", "program": "dft", "known_error": "In our tests on 21 metals, its reflectance near 633 nm missed the measured one by 4 percentage points in the median, but by 19 to 28 in copper, TiN and AuAl₂, and in an earlier test by 38 in VN."}, "notes": ["The spectrum is that of independent particles, without local fields or spin–orbit coupling. The free electrons' damping isn't calculated, but taken as 0.1 eV. The transitions between bands are smeared by 0.1 eV, and their lifetimes, which would smooth peaks and dips, are left out.", "A reflectance is a flat surface's at normal incidence, and the colour is that of its mirror reflection in daylight. They and ε are means over polarisations. The film is free-standing and has that mean ε, and the sunlight is AM1.5G. The sphere is far smaller than the wavelength, and a value for a range is a mean over photon energy.", "The lowest plasmon is taken as the first energy at which ε₁ rises through zero with an ε₂ under 2, or under 5 if that zero is sharp. The strongest peak of energy loss can lie far higher. Over 8 eV ε₁ often grazes zero, so the plasmon can be many eV wide, and another zero could have counted. Its energy hasn't been tested against measurement."], "structure": {"cell": {"a": 5.554, "b": 4.063, "c": 7.045}, "sites": [["Ir", "2a", 0, 0, 0], ["Pt", "2d", 0, 0.5, 0.5], ["Sn", "2e", 0.25, 0, 0.3259], ["Sn", "2f", 0.25, 0.5, 0.8413]], "relaxed_in": "r²SCAN", "starting_structure": "a guess, made by putting other elements into a known structure and scaling its cell"}, "values": {"unscreened_plasma_energy_of_free_electrons_eV": 6.3, "least_unscreened_plasma_energy_over_polarisations_eV": 5.17, "polarisation_of_plasmon_and_onset": "along b", "lowest_plasmon_eV": 15.71, "interband_onset_eV": null, "reflectance_percent": {"450 nm": 50, "550 nm": 54, "633 nm": 54, "650 nm": 54}, "permittivity_at_633_nm": {"ε1": -6.0, "ε2": 14}, "interband_ε2": {"0.5 eV": 30, "0.75 eV": 18, "1 eV": 16, "1.25 eV": 19, "1.5 eV": 18, "2 eV": 13, "3 eV": 8.9, "5 eV": 11}, "plasmonic_quality_−ε1/ε2_at_633_nm": 0.42, "colour_CIELAB": {"L*": 78, "a*": -1, "b*": 4, "C*": 4}, "sunlight_absorbed_by_an_opaque_piece_percent": 37, "daylight_through_a_10_nm_film_percent": 33, "width_of_hyperbolic_range_eV": 0.0, "absorption_of_a_small_sphere_in_water_um2_per_um3": {"400 to 700 nm": 19, "700 to 1350 nm": 7.4}, "mean_interband_ε2_from_800_to_2500_nm": 19}, "ground_state": {"method": "r²SCAN", "program": "dft", "energy_above_hull_meV_per_atom": 7, "magnetic_order": "none"}, "notes_on_the_results": {"notes": ["The free electrons' plasma energy is 6.30 eV (5.2 along a, 6.9 along b and 6.7 along c). The plasmon is given for light polarised along b, where the crystal conducts best. That polarisation's ε₁ first rises through zero at 3.87 eV, but with an ε₂ of 7.1 that is too damped to count as a plasmon. The lowest zero that is sharp, or has little loss, is the plasmon at 15.71 eV.", "Up to 8 eV, the mean ε₂ of the transitions between bands has a local peak of 11 at 5.0 eV. For light polarised along b, the ε₂ of the transitions between bands is already over 1 at 0.3 eV, the lowest energy that is looked at, so no onset is given. A clear window, in which it stays under 1 just above the plasmon, is looked for only where the plasmon lies under 5 eV.", "At 633 nm, by axis, ε is 4.1 + 6.5i along a, −12 + 16i along b and −9.8 + 20i along c. Depending on the polarisation, it reflects 28% along a, 68% along b and 65% along c, a contrast of 40 points.", "The absorption of a small sphere of it in water has no strong, clear peak between 0.5 and 5 eV, but rises to 45 μm² per μm³ by 5 eV. The sphere's plasmon needs ε₁ near −3.5 and a small ε₂.", "From 1.67 eV to 3.88 eV, ε₁ is negative for one polarisation and positive for another, and that is the widest of several such stretches. But to count as hyperbolic it has to be larger in size than ε₂ in both, and no such range is 0.05 eV wide. Within that stretch it comes nearest at 2.36 eV, where ε is 6.8 + 8.1i along a, −7.6 + 11i along b and −10 + 13i along c.", "The remaining notes are on the crystal's structure and ground state.", "The crystal's relaxation began in space group Pmc2_1 with 8 atoms in the primitive cell, and ended within 0.03 Å of the higher symmetry of space group Pmma.", "The crystal lies 7 meV per atom above another structure of this formula, one from OQMD in space group P-3m1."]}, "run_times": {"this_property": ["r²SCAN single point with independent-particle optics (8 atoms, 378 k-points, 189-point k-mesh for the optics, 133 bands, k·p interpolation between the k-points): 3.9 min on 4 vCPUs (Intel Xeon)."]}}